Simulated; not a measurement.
{"formula": "Ti3Ir2Ga", "space_group": "P4/mmm", "property": "a calculation that gave no result", "of": {"calculation": "magnetocrystalline anisotropy", "settings": {"functional": "r2SCAN", "self-consistent": false}}, "method": {"name": "magnetocrystalline anisotropy, for the crystal as relaxed in r²SCAN", "program": "dft"}, "notes": ["The remaining notes are on the crystal's structure and ground state.", "r²SCAN can give a metal moments that are too large, or that the real one lacks, and can choose the wrong order."], "caution": "The crystal's structure or ground state is in some doubt; see the notes after the results.", "structure": {"cell": {"a": 2.897, "c": 10.994}, "sites": [["Ti", "1a", 0, 0, 0], ["Ti", "2g", 0, 0, 0.3171], ["Ir", "2h", 0.5, 0.5, 0.1523], ["Ga", "1d", 0.5, 0.5, 0.5]], "relaxed_in": "r²SCAN", "starting_structure": "a calculated one from the Alexandria database"}, "ground_state": {"method": "r²SCAN", "program": "dft", "energy_above_hull_meV_per_atom": 40, "magnetic_order": "antiferromagnetic", "kind_of_order_is_decided_in_this_method": false}, "notes_on_the_results": {"notes": ["The anisotropy is not settled, since the spins' response to spin–orbit coupling could not be solved.", "The remaining notes are on the crystal's structure and ground state.", "The magnetic order is undecided, since the lowest states are too close to rank with confidence."]}, "run_times": {"this_calculation": ["r²SCAN single point with force-theorem magnetic anisotropy, stopped by an error (12 atoms, 196 k-points, spin-polarised): 36 s on 16 vCPUs (AMD EPYC)."]}}